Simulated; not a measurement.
{"formula": "Bi2CdS4", "space_group": "C2/m", "property": "an insulator's quasiparticle gap, as photoemission measures it", "method": {"name": "G₀W₀, starting from the crystal as relaxed in r²SCAN+rVV10", "program": "dft", "settings": {"start": "HSE06"}, "as_run": ["G₀W₀ from HSE06, by the DFT code, on the structure that r²SCAN+rVV10 relaxed in the DFT code, with the screening's full dependence on frequency and without spin–orbit coupling or phonons."], "by_quantity": ["band gap, least direct gap: G₀W₀ from HSE06"], "in_general": "One step of many-body perturbation theory corrects a starting functional's band edges for screened exchange and correlation. Excitons, phonons and spin–orbit coupling, which usually lower absorption edges, are left out. Started from r²SCAN it averaged 0.1 eV above 24 simple solids' measured gaps, and started from HSE06 0.3, scattering by 0.2. From r²SCAN, shallow filled d levels left gaps too narrow, by 1.4 eV in CuCl and 0.5 in ZnO, probably partly because our basis is incomplete. The DFT code calculates the quasiparticle levels. Our own scripts extrapolate them in plane waves and k-points, interpolate the corrections onto the crystal's denser bands, and for heavy atoms may estimate spin–orbit coupling from its effect in r²SCAN."}, "notes": ["G₀W₀ from HSE06, by the DFT code, on the structure that r²SCAN+rVV10 relaxed in the DFT code, with the screening's full dependence on frequency and without spin–orbit coupling or phonons."], "caution": "Some of these results are doubtful; see the notes after them.", "values": {"band_gap_by_G₀W₀_from_HSE06_in_eV": 2.13, "least_direct_gap_by_G₀W₀_from_HSE06_in_eV": 2.29, "excess_of_the_least_direct_gap_over_the_band_gap_by_G₀W₀_from_HSE06_in_eV": 0.16}, "structure": {"cell": {"a": 13.032, "b": 3.976, "c": 14.695, "beta": 116.31}, "sites": [["Bi", "4i", 0.2157, 0, 0.3683], ["Bi", "4i", 0.3485, 0, 0.1414], ["Cd", "2a", 0, 0, 0], ["Cd", "2c", 0, 0, 0.5], ["S", "4i", 0.0054, 0, 0.1762], ["S", "4i", 0.1761, 0, 0.6828], ["S", "4i", 0.3348, 0, 0.9573], ["S", "4i", 0.3933, 0, 0.5565]], "relaxed_in": "r²SCAN+rVV10", "starting_structure": "a calculated one from the Open Quantum Materials Database"}, "notes_on_the_results": {"notes": ["Band gap by G₀W₀: 2.13 eV, indirect, from a point near k = (0.01, 0.19, 0.01) to a point near k = (0.67, 0, 0). The least direct gap is 2.29 eV, at a point near k = (0.72, 0, −0.06). Here k is in the reciprocal axes of the conventional cell.", "In HSE06, G₀W₀'s two edge states lie 1.98 eV apart. With bare exact exchange in place of HSE06's exchange and correlation they would lie 6.8 eV apart, so screening takes back 4.7 eV. The quasiparticles' weights Z are 0.77 at the top and 0.80 at the bottom.", "Convergence: 24 k-points, with the screening and the empty bands cut off at 100 eV, give an unconverged 2.03 eV. Extrapolating the mesh, from 5 and 24 points, changes that by −0.02 eV. Extrapolating the basis, by runs with harder PAW files and cutoffs of up to 260 eV on a coarser mesh, from r²SCAN, and by a remainder that is fitted to higher cutoffs in small cells, changes it by +0.11 eV. An edge lies between the mesh's points, where the correction is interpolated. The numerical error is about ±0.07 eV, mostly from the basis.", "Spin–orbit coupling narrows r²SCAN's gap by 0.46 eV."], "on_the_method": {"caveats": ["An edge lies between the mesh's points, where the correction is interpolated. The numerical error is about ±0.07 eV, mostly from the basis."], "uncertainty_of_the_calculation": {"band gap": "0.07 eV"}}}, "run_times": {"this_calculation": ["G₀W₀@HSE06 quasiparticle energies with their ground state (14 atoms, 5 k-points, 849 bands, 100 eV screening cutoff): 60 s on 4 vCPUs (AMD EPYC).", "G₀W₀@HSE06 quasiparticle energies with their ground state (14 atoms, 24 k-points, 849 bands, 100 eV screening cutoff): 2.6 min on 16 vCPUs (Intel Xeon).", "G₀W₀@r²SCAN quasiparticle energies with their ground state, 2 runs (14 atoms, 4 k-points): 18 s (849 bands, 100 eV screening cutoff) and 29 s (924 bands, 105 eV screening cutoff) on 4 vCPUs (AMD EPYC).", "G₀W₀@r²SCAN quasiparticle energies with their ground state (14 atoms, 4 k-points, 1,733 bands, 165 eV screening cutoff): 22 s on 16 vCPUs (AMD EPYC).", "G₀W₀@r²SCAN quasiparticle energies with their ground state (14 atoms, 4 k-points, 3,339 bands, 260 eV screening cutoff): 2.5 min on 60 vCPUs (AMD EPYC).", "r²SCAN+rVV10 single point with band energies (14 atoms, 36 k-points, bands at 6 k-points): 6 s on 4 vCPUs (AMD EPYC).", "r²SCAN single point (14 atoms, 36 k-points): 8 s on 4 vCPUs (AMD EPYC).", "r²SCAN single point (14 atoms, 144 k-points): 6 s on 16 vCPUs (AMD EPYC).", "r²SCAN single point with band energies, 2 runs (14 atoms, 36 k-points): 6 s (bands at 49 k-points) and 9 s (bands at 100 k-points) on 16 vCPUs (AMD EPYC).", "r²SCAN single point with band energies, 2 runs (14 atoms, 36 k-points): 7 s (bands at 4 k-points) and 10 s (bands at 30 k-points) on 4 vCPUs (AMD EPYC).", "r²SCAN+SOC single point with band energies (14 atoms, 36 k-points, with a search for the band edges over many further k-points): 13 s on 16 vCPUs (AMD EPYC).", "Together these used 3.6 vCPU-hours."]}}